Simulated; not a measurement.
{"formula": "Y4ScIn", "space_group": "P2_1/m", "property": "relaxed structure and formation energy", "method": {"name": "r²SCAN", "program": "dft", "known_error": "On alloys and other crystals with few anions or none in our tests, it missed measured formation enthalpies by 0.05 eV per atom and volumes by 1.5% on average. Its competing phases and elements may have used any of our builds. Put on one zero, their energies agreed within 0.13 meV per atom in nine of ten, but about one magnetic run in fifty ended in another state."}, "notes": ["The hull is built from a list of measured and predicted phases of these elements, in the same method. Most of those were relaxed by a learned potential and then loosely by DFT, which in a few left the potential's cell as it was.", "In our tests the cohesive energies of 22 transition metals missed by 0.4 eV per atom on average, and a compound carries its elements' errors in proportion.", "The states at the Fermi level are averaged over about 0.1 eV.", "A label such as Y1 counts that element's sites, in the structure's order.", "The formation energy is relative to hcp Y (ferromagnetic in r²SCAN, unlike the real metal; the moments lower that metal by about 40 meV per Y atom), hcp Sc (ferromagnetic in r²SCAN, unlike the real metal; the moments lower that metal by about 40 meV per Sc atom) and tetragonal In.", "Our list of phases has no other structure of this formula, so none was compared.", "r²SCAN can give a metal moments that are too large, or that the real one lacks, and can choose the wrong order."], "caution": "Some of these results are doubtful; see the notes after them.", "values": {"formation_energy_eV_per_atom": -0.132, "energy_above_hull_meV_per_atom": 118, "cohesive_energy_eV_per_atom": 3.95, "band_gap_eV": 0.0, "states_at_fermi_level_per_eV_per_atom": 0.82, "unenhanced_sommerfeld_coefficient_mJ_per_K2_per_mol_of_atoms": 1.94, "density_g_per_cm3": 4.78, "volume_Å3_per_atom": 29.81, "magnetic_order": "ferromagnetic", "kind_of_order_is_decided_in_this_method": false, "net_moment_μB_per_formula_unit": 1.48, "dimensions_of_bonding": 3, "is_polar": false, "nearest_neighbours_Å": {"Y–In": 3.12, "Y–Sc": 3.21, "Y–Y": 3.28}, "neighbours": {"Y1": "3 In (1 at 3.15 and 2 at 3.35 Å), 7 Y (1 at 3.41, 2 at 3.54 and 4 at 3.68 Å) and 1 Sc at 3.68 Å", "Y2": "1 In at 3.12 Å, 4 Sc (1 at 3.21, 1 at 3.23 and 2 at 3.50 Å) and 7 Y (3 at 3.41 to 3.51 and 4 at 4.02 to 4.10 Å)", "Y3": "7 Y at 3.28 to 3.68 Å, 3 In (1 at 3.30, 1 at 3.38 and 1 at 3.98 Å) and 2 Sc at 3.32 and 3.34 Å", "Sc": "9 Y at 3.21 to 3.68 Å and 1 In at 3.39 Å", "In": "10 Y (8 at 3.12 to 3.38 and 2 at 3.98 Å) and 1 Sc at 3.39 Å"}, "shortest_distances_of_other_pairs_Å": {"Sc–Sc": 3.95}, "lowest_mixture_of_other_formulas": [{"formula": "Y", "share_of_atoms": 0.444}, {"formula": "Y2In", "space_group": "P6_3/mmc", "share_of_atoms": 0.333, "formation_energy_eV_per_atom": -0.495, "structure_is_from": "the Materials Project"}, {"formula": "Sc3In", "space_group": "P6_3/mmc", "share_of_atoms": 0.222, "formation_energy_eV_per_atom": -0.382, "structure_is_from": "the Materials Project"}], "energy_above_that_mixture_meV_per_atom": 118}, "structure": {"cell": {"a": 6.416, "b": 6.627, "c": 8.533, "beta": 99.55}, "sites": [["Y", "2e", 0.0806, 0.25, 0.3448], ["Y", "2e", 0.1596, 0.25, 0.9594], ["Y", "4f", 0.4133, 0.5023, 0.6816], ["Sc", "2e", 0.6652, 0.25, 0.9918], ["In", "2e", 0.8435, 0.25, 0.6395]], "relaxed_in": "r²SCAN", "before_relaxation": {"source": "a calculated one from the Alexandria database", "space_group": "P2_1/m", "cell": {"a": 6.332, "b": 6.645, "c": 8.571, "beta": 100.56}, "sites": [["Y", "2e", 0.0815, 0.25, 0.3415], ["Y", "2e", 0.1698, 0.25, 0.9583], ["Y", "4f", 0.4147, 0.5023, 0.6844], ["Sc", "2e", 0.6746, 0.25, 0.9935], ["In", "2e", 0.8455, 0.25, 0.6376]]}}, "notes_on_the_results": {"notes": ["DFT reaches this structure both by itself and after a learned potential has taken the relaxation's first steps. No distortion of lower symmetry was looked for, except any that an order of spins or orbitals brings, so the crystal may be unstable against one.", "The magnetic order is undecided, since the lowest states are too close to rank with confidence."]}, "run_times": {"relaxation_and_ground_state": ["The learned potential PET-MAD, first guess at the structure, which DFT may not use (12 atoms): 11 s on 4 vCPUs (Intel Xeon).", "r²SCAN single point, 3 runs (12 atoms): from 37 s (120 k-points, light settings) to 40 s (30 k-points, spin-polarised) on 4 vCPUs (Intel Xeon), summing to 1.9 min.", "r²SCAN single point, 24 runs (spin-polarised): from 12 s (12 atoms, 120 k-points, light settings) to 2.8 min (24 atoms, 60 k-points, light settings) on 16 vCPUs, summing to 28 min.", "r²SCAN relaxation, 3 runs (spin-polarised): from 29 s (12 atoms, 40 k-points, 5 steps) to 92 s (12 atoms, 120 k-points, 6 steps) on 16 vCPUs (Intel Xeon), summing to 3.5 min.", "r²SCAN single point with band energies (12 atoms, 280 k-points, bands at 192 k-points, spin-polarised): 1.9 min on 16 vCPUs (Intel Xeon).", "Together these used 9.1 vCPU-hours."]}}